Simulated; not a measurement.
{"formula": "SrHfTe3", "space_group": "Pnma", "property": "Bader charges", "method": {"name": "r²SCAN+rVV10, with Bader's analysis of the density", "program": "our DFT code", "known_error": "In our tests on over 100 crystals, our DFT code's and VASP's mean charges of an element differed by 0.01 e in the median, and by about 0.3 e at most, in perchlorates, where our DFT code's match a calculation with all the electrons."}, "notes": ["Sites are numbered by element in the order of the structure's list, and are given only where an element's atoms differ by 0.05 e or more.", "A Bader charge is not an oxidation state: in a salt it's usually smaller, and in an alloy it also counts how the atoms share the space.", "Our own script averages the atoms' charges, and gives any maximum of the density on a bond between two like atoms of a non-metal or metalloid to those atoms.", "Electrons between the atoms, as in an electride, count as an atom's unless the density has a maximum there.", "The values leave out spin–orbit coupling.", "The remaining notes are on the crystal's structure and ground state.", "The ground state's band edges weren't searched for again with spin–orbit coupling, so its gap with that may be too wide. The ground state's two gaps alone don't show whether spin–orbit coupling has inverted the bands."], "caution": "The crystal's structure or ground state is in some doubt; see the notes after the results.", "structure": {"cell": {"a": 9.683, "b": 4.201, "c": 15.567}, "sites": [["Sr", "4c", 0.0547, 0.25, 0.1772], ["Hf", "4c", 0.3327, 0.25, 0.9451], ["Te", "4c", 0.2136, 0.25, 0.7811], ["Te", "4c", 0.3415, 0.25, 0.5125], ["Te", "4c", 0.4795, 0.25, 0.1085]], "relaxed_in": "r²SCAN+rVV10", "starting_structure": "a calculated one from the Alexandria database"}, "values": {"mean_charges_e": {"Sr": 1.49, "Hf": 1.85, "Te": -1.12}, "charges_of_unlike_sites_e": {"Te1": -1.19, "Te2": -1.12, "Te3": -1.03}, "mean_basin_volumes_Å3": {"Sr": 20.6, "Hf": 15.0, "Te": 40.9}}, "ground_state": {"method": "r²SCAN+rVV10", "program": "our DFT code", "energy_above_hull_meV_per_atom": 55, "magnetic_order": "none"}, "notes_on_the_results": {"notes": ["The remaining notes are on the crystal's structure and ground state.", "The ground state's bands, in r²SCAN+rVV10, touch or overlap only slightly, and that functional can close a real gap."]}, "run_times": {"this_property": ["Our DFT code, r²SCAN+rVV10 single point with Bader charges (20 atoms, 72 k-points): 32 s on 16 vCPUs (Intel Xeon)."]}}